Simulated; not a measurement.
{"material": "amorphous SiO₂/largely crystalline HfO₂ with an oxide layer of 50% Ga and 50% Po", "family": "dipole layers between amorphous silica and largely crystalline hafnia", "design": {"dopant": "Ga", "codopant": "Po", "share": 50}, "added_cations_1e14_per_cm2": {"Ga": 3.63, "Po": 3.63}, "method": "Learned potentials made this structure. NEP89 quenched the two films, and PET-MAD relaxed them, and then, with every mass set to 25 u, melted the middle of the stack at 5000 K, held it at 3200 K for 4.5 ps, cooled it to 1400 K in 9 ps and then to 100 K, and relaxed it. r²SCAN at 500 eV (PAW, Γ point, dipole correction) then relaxed it for up to 12 steps, towards 0.12 eV/Å. Atoms tagged 0 stayed where the potentials put them, and those tagged 2 moved as one body. The undoped stacks' and crystalline oxides' values were calculated beforehand in the DFT code, with the same PAW files. A threshold shift is the vacuum step of a blank, which is the same stack with a layer of HfO₂, less this stack's.", "check_against_measurements": "This method missed its check: for six elements, differences between mean shifts were 0.32 V off, where 0.25 was allowed and predicting no change gives 0.44. That supports a large change's direction, and not its size. The other quantities are unchecked. No measured shift was compared for Ga. No measured shift was compared for Po.", "limits": "There is no silicon channel, gate metal or fixed charge, and the layer was put at the interface by hand. The potentials have no explicit long-range electrostatics. PET-MAD's energies favour large dipoles more than r²SCAN's do, so it probably exaggerates differences between layers. The slab's free faces can set its gap. The melt's height is fixed by an assumed volume for each oxide, which the added thickness mostly repeats.", "note": "This is one small glass. Its step scatters from glass to glass by 0.6 to 1.2 V, depending on the layer, so only the mean of many is a prediction. A state's shares are as the DFT code divides it among the atoms, and another division would give other shares.", "zero_of_the_shifts": "The blank only adds HfO₂ to HfO₂, which should shift nothing, yet its vacuum step lies 0.26 ± 0.05 V from that of the stack with no layer, for an unknown cause. So the zero of these shifts is unsure by about that much, and those from the blank were mostly more negative than the measured ones.", "threshold_shift_of_all_cells_V": {"mean": -0.516, "standard_error": 0.066, "cells": 127, "mean_from_the_stack_with_no_layer": -0.252}, "r2SCAN": {"vacuum_step_hafnia_less_silica_eV": -0.968, "slab_gap_eV": 3.396, "highest_filled_state_shares": {"O": 0.95, "Si": 0.0, "Hf": 0.05, "Ga": 0.0, "Po": 0.0}, "lowest_empty_state_shares": {"O": 0.47, "Si": 0.01, "Hf": 0.03, "Ga": 0.01, "Po": 0.48}, "threshold_shift_V": -0.873, "largest_force_left_eV_per_angstrom": 0.24, "dopants": {"Ga": {"effective_coordination_number": 4.11, "oxygen_bond_angstrom": 1.869, "share_of_its_oxygens_on_Si": 0.47, "share_of_its_oxygens_on_Hf": 0.41}, "Po": {"effective_coordination_number": 3.44, "oxygen_bond_angstrom": 2.073, "share_of_its_oxygens_on_Si": 0.25, "share_of_its_oxygens_on_Hf": 0.5}}, "Si_O_Si_bridges": 40, "oxygens_on_one_Si": 16, "O_O_bonds": 0}, "structure_from_the_learned_potentials": {"cell_angstrom": [10.5, 10.5, 29.0], "elements": "O Si O Si O O Si Si O Si O Si O O O O Si O O O O Si Si O O O Si O O O O O Si O O O O Si O O O O Si O O Si Si Si O O O Si O O Si O O O O O O Si Si O O O O O Si Si Si Si O Hf O O Hf O O O Hf Hf O O O Hf O Hf O Hf O O Hf O O O O Hf O O O O O Hf Hf O O Hf Hf O O Hf Hf O Hf O O Hf O O O O O O O O Hf O Hf O Hf O O O O O O Hf O O O Hf Hf Hf Ga Ga O O O O Ga O O O O O Po Po O Po O O O Po Ga O", "tags": "0011100001111100010101111001100101010111011010111111001101100000000000111122222221121211112122221211111121212222222221211112222111221212111121111111111111111111111111", "positions_angstrom": [[10.264, 2.8, 5.335], [2.263, 7.018, 6.879], [5.741, 6.15, 12.109], [9.192, 0.989, 13.744], [3.753, 6.786, 10.715], [3.798, 2.827, 8.124], [10.419, 5.594, 7.375], [8.931, 3.667, 5.844], [3.517, 6.931, 5.876], [7.638, 8.956, 19.324], [5.863, 0.331, 10.708], [3.499, 3.15, 9.709], [8.507, 4.186, 12.033], [3.958, 9.152, 9.684], [2.628, 7.058, 8.46], [5.298, 7.05, 7.7], [6.586, 6.3, 8.292], [0.978, 5.641, 11.719], [7.691, 7.498, 8.357], [9.003, 6.648, 10.583], [1.378, 5.684, 6.696], [0.837, 9.867, 12.489], [5.107, 1.5, 11.527], [9.17, 2.569, 9.88], [0.549, 0.048, 11.025], [4.754, 1.205, 6.183], [3.985, 2.627, 6.52], [6.23, 8.383, 10.619], [0.133, 0.256, 13.618], [5.816, 10.239, 8.153], [1.142, 0.468, 5.965], [2.186, 10.351, 18.283], [9.658, 3.0, 8.405], [6.127, 2.736, 11.511], [2.437, 2.69, 5.972], [3.808, 1.836, 10.582], [10.167, 6.987, 8.151], [5.004, 5.75, 10.685], [4.432, 4.333, 10.287], [8.093, 10.492, 14.371], [7.506, 3.908, 5.058], [1.538, 8.311, 10.332], [5.514, 9.628, 9.727], [3.308, 9.922, 7.275], [2.402, 9.687, 12.727], [5.055, 7.336, 6.113], [0.529, 9.494, 9.808], [9.068, 7.527, 9.216], [6.308, 5.784, 9.749], [8.719, 1.545, 12.277], [9.493, 9.02, 9.62], [6.101, 7.844, 12.198], [1.452, 8.335, 6.371], [1.031, 9.946, 8.372], [2.99, 7.871, 9.788], [2.032, 3.701, 10.16], [5.306, 8.948, 5.889], [2.72, 3.975, 12.827], [7.483, 7.899, 13.06], [5.923, 6.235, 5.247], [10.247, 4.506, 8.557], [1.723, 9.815, 6.95], [6.281, 4.722, 5.819], [6.855, 5.044, 7.308], [4.933, 3.802, 5.891], [8.547, 2.899, 7.227], [9.44, 5.187, 6.154], [0.447, 2.175, 7.82], [0.943, 2.064, 6.25], [4.836, 10.209, 6.848], [1.565, 4.082, 11.691], [9.307, 2.828, 11.486], [9.04, 7.601, 15.519], [9.482, 2.81, 16.565], [0.594, 6.423, 23.879], [0.589, 8.865, 23.941], [9.344, 2.477, 23.518], [2.34, 6.472, 21.92], [4.09, 6.422, 23.877], [2.341, 1.225, 21.936], [2.34, 7.718, 23.509], [2.333, 1.401, 19.794], [9.314, 3.524, 18.731], [9.34, 9.197, 22.127], [0.469, 0.134, 20.154], [5.843, 2.477, 23.518], [4.132, 0.316, 15.528], [7.259, 3.937, 18.568], [2.206, 2.78, 18.244], [2.438, 6.662, 19.846], [5.838, 6.476, 21.92], [0.98, 6.474, 14.554], [0.593, 5.06, 22.402], [2.341, 3.943, 22.121], [7.592, 8.865, 23.942], [0.591, 3.622, 23.937], [3.845, 7.888, 19.118], [9.341, 7.721, 23.511], [1.179, 8.165, 17.273], [4.038, 0.134, 20.349], [0.279, 4.341, 16.6], [7.761, 3.638, 16.669], [5.67, 5.276, 18.292], [9.514, 6.903, 19.899], [4.091, 10.311, 22.418], [7.433, 2.433, 19.972], [9.344, 6.473, 21.924], [0.752, 4.186, 18.652], [7.592, 10.313, 22.421], [5.843, 3.947, 22.123], [7.592, 1.18, 23.895], [2.342, 2.475, 23.519], [0.591, 10.312, 22.419], [9.345, 3.943, 22.119], [7.594, 5.059, 22.4], [0.594, 1.178, 23.895], [4.089, 8.863, 23.939], [9.408, 1.692, 19.761], [4.092, 1.177, 23.894], [9.381, 2.248, 14.702], [4.039, 2.642, 19.93], [3.879, 3.534, 16.271], [0.792, 7.926, 19.968], [5.842, 9.201, 22.131], [7.595, 3.622, 23.933], [5.842, 1.229, 21.936], [5.84, 7.719, 23.509], [6.34, 9.184, 15.787], [5.619, 1.324, 19.75], [0.608, 5.412, 20.31], [4.091, 5.059, 22.402], [2.34, 9.198, 22.128], [4.124, 5.531, 20.335], [9.342, 1.224, 21.938], [7.456, 10.423, 20.024], [7.589, 6.424, 23.873], [3.051, 8.636, 14.998], [0.05, 6.734, 16.367], [6.435, 8.253, 18.512], [0.661, 2.656, 20.154], [4.09, 3.62, 23.935], [4.017, 4.055, 14.431], [3.994, 3.89, 18.204], [5.883, 6.671, 19.752], [3.919, 10.03, 13.77], [0.54, 9.34, 18.726], [0.324, 3.084, 11.972], [3.862, 5.961, 14.736], [9.814, 6.082, 18.146], [7.699, 7.828, 20.507], [6.831, 3.899, 12.64], [4.886, 8.548, 12.993], [0.082, 8.387, 12.575], [5.928, 3.936, 14.13], [2.422, 5.397, 18.294], [7.564, 5.38, 20.116], [3.552, 9.116, 17.354], [6.039, 0.664, 16.117], [4.662, 1.066, 13.019], [2.712, 7.205, 13.649], [5.724, 2.626, 18.114], [9.157, 8.771, 18.709], [5.177, 0.118, 17.956], [9.759, 6.527, 12.489], [7.81, 8.701, 14.745], [9.608, 1.173, 17.821]]}, "structure_after_r2SCAN": {"cell_angstrom": [10.5, 10.5, 29.0], "elements": "O Si O Si O O Si Si O Si O Si O O O O Si O O O O Si Si O O O Si O O O O O Si O O O O Si O O O O Si O O Si Si Si O O O Si O O Si O O O O O O Si Si O O O O O Si Si Si Si O Hf O O Hf O O O Hf Hf O O O Hf O Hf O Hf O O Hf O O O O Hf O O O O O Hf Hf O O Hf Hf O O Hf Hf O Hf O O Hf O O O O O O O O Hf O Hf O Hf O O O O O O Hf O O O Hf Hf Hf Ga Ga O O O O Ga O O O O O Po Po O Po O O O Po Ga O", "tags": "0011100001111100010101111001100101010111011010111111001101100000000000111122222221121211112122221211111121212222222221211112222111221212111121111111111111111111111111", "positions_angstrom": [[10.264, 2.8, 5.335], [2.263, 7.018, 6.879], [5.72, 6.139, 12.09], [9.134, 0.993, 13.691], [3.735, 6.782, 10.71], [3.798, 2.827, 8.124], [10.419, 5.594, 7.375], [8.931, 3.667, 5.844], [3.517, 6.931, 5.876], [7.234, 9.092, 19.174], [5.882, 0.304, 10.682], [3.47, 3.13, 9.7], [8.453, 4.161, 12.044], [3.945, 9.158, 9.68], [2.628, 7.058, 8.46], [5.298, 7.05, 7.7], [6.586, 6.3, 8.292], [0.898, 5.607, 11.696], [7.691, 7.498, 8.357], [8.988, 6.654, 10.574], [1.378, 5.684, 6.696], [0.786, 9.875, 12.486], [5.123, 1.482, 11.475], [9.11, 2.57, 9.852], [0.531, 0.054, 11.016], [4.754, 1.205, 6.183], [3.985, 2.627, 6.52], [6.207, 8.349, 10.571], [0.093, 0.285, 13.606], [5.816, 10.239, 8.153], [1.142, 0.468, 5.965], [1.75, 10.542, 18.123], [9.658, 3.0, 8.405], [6.133, 2.724, 11.437], [2.437, 2.69, 5.972], [3.804, 1.814, 10.56], [10.167, 6.987, 8.151], [4.978, 5.732, 10.676], [4.373, 4.323, 10.312], [8.06, 10.5, 14.337], [7.506, 3.908, 5.058], [1.532, 8.31, 10.333], [5.511, 9.609, 9.705], [3.308, 9.922, 7.275], [2.346, 9.69, 12.735], [5.055, 7.336, 6.113], [0.525, 9.494, 9.805], [9.068, 7.528, 9.211], [6.272, 5.75, 9.729], [8.666, 1.494, 12.205], [9.491, 9.021, 9.616], [6.055, 7.83, 12.153], [1.452, 8.335, 6.371], [1.031, 9.946, 8.372], [2.983, 7.874, 9.784], [1.987, 3.663, 10.109], [5.306, 8.948, 5.889], [2.631, 3.911, 12.749], [7.437, 7.916, 12.996], [5.923, 6.235, 5.247], [10.247, 4.506, 8.557], [1.723, 9.815, 6.95], [6.281, 4.722, 5.819], [6.855, 5.044, 7.308], [4.933, 3.802, 5.891], [8.547, 2.899, 7.227], [9.44, 5.187, 6.154], [0.447, 2.175, 7.82], [0.943, 2.064, 6.25], [4.836, 10.209, 6.848], [1.482, 4.056, 11.623], [9.233, 2.809, 11.456], [8.92, 7.577, 15.353], [9.16, 2.897, 16.441], [0.188, 6.573, 23.716], [0.183, 9.014, 23.777], [8.938, 2.626, 23.354], [1.934, 6.622, 21.757], [3.683, 6.572, 23.714], [1.935, 1.374, 21.773], [1.934, 7.868, 23.346], [1.935, 1.554, 19.643], [8.939, 3.646, 18.55], [8.934, 9.347, 21.964], [0.053, 0.281, 20.021], [5.437, 2.626, 23.355], [3.92, 0.4, 15.384], [6.876, 4.064, 18.372], [1.807, 2.938, 18.098], [2.023, 6.811, 19.69], [5.431, 6.626, 21.756], [0.903, 6.481, 14.483], [0.187, 5.209, 22.239], [1.935, 4.092, 21.958], [7.186, 9.015, 23.779], [0.185, 3.771, 23.773], [3.439, 8.02, 18.938], [8.935, 7.87, 23.347], [0.951, 8.291, 17.169], [3.632, 0.282, 20.167], [-0.085, 4.486, 16.445], [7.405, 3.641, 16.486], [5.291, 5.414, 18.118], [9.108, 7.053, 19.748], [3.685, 10.461, 22.255], [7.048, 2.592, 19.811], [8.938, 6.622, 21.76], [0.358, 4.325, 18.537], [7.186, 10.462, 22.257], [5.436, 4.097, 21.96], [7.186, 1.329, 23.732], [1.936, 2.624, 23.355], [0.185, 10.461, 22.256], [8.939, 4.092, 21.956], [7.188, 5.209, 22.236], [0.188, 1.327, 23.732], [3.683, 9.013, 23.775], [9.01, 1.835, 19.632], [3.686, 1.327, 23.73], [9.264, 2.31, 14.583], [3.635, 2.789, 19.778], [3.538, 3.592, 16.152], [0.388, 8.088, 19.812], [5.436, 9.351, 21.968], [7.189, 3.771, 23.77], [5.436, 1.378, 21.773], [5.434, 7.869, 23.346], [6.163, 9.259, 15.633], [5.233, 1.467, 19.589], [0.222, 5.568, 20.16], [3.685, 5.208, 22.238], [1.934, 9.347, 21.964], [3.71, 5.663, 20.144], [8.936, 1.373, 21.774], [7.066, 10.562, 19.869], [7.183, 6.574, 23.71], [3.006, 8.559, 14.984], [-0.112, 6.723, 16.271], [6.052, 8.36, 18.35], [0.261, 2.807, 20.02], [3.684, 3.77, 23.771], [3.892, 4.012, 14.33], [3.608, 4.037, 18.078], [5.496, 6.796, 19.585], [3.892, 10.017, 13.692], [0.126, 9.513, 18.587], [0.259, 3.044, 11.91], [3.815, 5.934, 14.538], [9.493, 6.222, 18.011], [7.295, 7.981, 20.367], [6.781, 3.841, 12.642], [4.819, 8.534, 12.912], [0.051, 8.384, 12.546], [5.809, 3.805, 14.089], [1.99, 5.575, 18.099], [7.192, 5.532, 19.916], [3.077, 9.217, 17.241], [5.789, 0.69, 16.048], [4.703, 1.034, 12.965], [2.62, 7.194, 13.595], [5.326, 2.792, 17.986], [8.756, 8.907, 18.551], [4.939, 0.236, 17.837], [9.717, 6.542, 12.468], [7.68, 8.74, 14.678], [9.225, 1.262, 17.696]]}, "run_times": ["melt and quench of 2 cells with the learned potential PET-MAD, 64 runs (166 atoms): 2,006 to 6,921 s each on 4 vCPUs (AMD EPYC, Intel Xeon).", "r²SCAN relaxation, 128 runs (166 atoms): 451 to 1,874 s each on 16 vCPUs (AMD EPYC, Intel Xeon).", "HSE06 single point, 4 runs (166 atoms): 658 to 1,834 s each on 16 vCPUs (AMD EPYC, Intel Xeon)."]}